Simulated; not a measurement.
{"formula": "LiGaAs2O7", "space_group": "C2", "property": "band gap", "method": {"name": "HSE06, without phonons or spin–orbit coupling, but for the values that name the coupling", "program": "dft"}, "notes": ["Coordinates of k are in the reciprocal axes of the conventional cell."], "structure": {"cell": {"a": 6.654, "b": 8.191, "c": 4.703, "beta": 104.17}, "sites": [["Li", "2a", 0, 0, 0], ["Ga", "2a", 0, 0.3752, 0], ["As", "4c", 0.2151, 0.7152, 0.4065], ["O", "2b", 0, 0.8014, 0.5], ["O", "4c", 0.1067, 0.1946, 0.2736], ["O", "4c", 0.1631, 0.5308, 0.2633], ["O", "4c", 0.25, 0.3578, 0.8336]], "relaxed_in": "r²SCAN", "starting_structure": "a calculated one from the Materials Project"}, "values": {"band_gap_eV": 5.03, "gap_type": "indirect", "valence_top_at": "zone-boundary point k = (0, 0, 0.5)", "conduction_bottom_at": "Γ", "least_direct_gap_eV": 5.13, "least_direct_gap_at": "Γ", "band_gap_with_spin_orbit_eV": 5.03}, "ground_state": {"method": "r²SCAN", "program": "dft", "energy_above_hull_meV_per_atom": 0, "band_gap_eV": 3.77, "magnetic_order": "none"}, "notes_on_the_results": {"notes": ["Spin–orbit coupling doesn't change the gap in r²SCAN on this structure, and so is taken not to change HSE06's."], "on_the_method": {"known_error": "In our tests on crystals other than halides to which it gave 4 to 6 eV, HSE06 missed 14 measured band gaps by 0.4 eV on average, nearly always too narrow, and 28 edges of absorption by as much, either way."}}, "run_times": {"this_property": ["HSE06 single point with band energies (11 atoms, 48 k-points, bands at 5 k-points): 18 s on 16 vCPUs (AMD EPYC).", "r²SCAN+SOC single point with band energies (11 atoms, 80 k-points, with a search for the band edges over many further k-points): 12 s on 16 vCPUs (AMD EPYC).", "Together these used 8.0 vCPU-minutes.", "Of these, the runs added for a study of the band edges with spin–orbit coupling (methods run: r²SCAN+SOC) used 3.2 vCPU-minutes.", "A calculation may also rest on runs that weren't added for it."]}}